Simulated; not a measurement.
{"formula": "AgMgCo2F8", "space_group": "Amm2", "property": "band gap", "method": {"name": "HSE06, without phonons or spin–orbit coupling", "program": "dft", "known_error": "In our tests on 44 magnetic insulators of 3d metals, HSE06 missed the measured gap, mostly an edge of absorption, by 0.7 eV on average, and was usually too wide."}, "notes": ["Whether the gap is direct is judged in the zone of the magnetic cell, which is twice as large as the crystal's primitive cell and folds its bands.", "HSE06 can hold up moments and open a false gap in a compound that is really a metal, as many with one d electron or a mixed valence are.", "The remaining notes are on the crystal's structure and ground state.", "r²SCAN+U can choose the wrong magnetic order, or give one to a crystal that really has none.", "With a U, an order of the d orbitals can distort a crystal far more than it really does."], "structure": {"cell": {"a": 6.513, "b": 6.692, "c": 6.7}, "sites": [["Ag", "2a", 0, 0, 0], ["Mg", "2b", 0.5, 0, 0.0021], ["Co", "4c", 0.2604, 0, 0.5017], ["F", "4c", 0.2803, 0, 0.2069], ["F", "4c", 0.2802, 0, 0.7969], ["F", "4d", 0, 0.1843, 0.5061], ["F", "4e", 0.5, 0.201, 0.5]], "relaxed_in": "r²SCAN+U (U = 2.3 eV on Co)", "starting_structure": "a calculated one from the Alexandria database"}, "values": {"band_gap_eV": 0.88, "gap_type": "direct", "least_direct_gap_eV": 0.88, "sizes_of_the_largest_moments_within_atomic_spheres_μB": {"Co": 2.64, "Ag": 0.61}}, "ground_state": {"method": "r²SCAN+U", "program": "dft", "energy_above_hull_meV_per_atom": 43, "band_gap_eV": 0.46, "magnetic_order": "antiferromagnetic"}, "notes_on_the_results": {"notes": ["The moments change markedly in HSE06: one on Ag is 0.61 μB and has turned over, against 0.49 μB in r²SCAN+U.", "The remaining notes are on the crystal's structure and ground state.", "The crystal's structure is within 0.1 Å of space group Cmmm.", "The crystal's relaxation began in space group Cmmm with 12 atoms in the primitive cell, and didn't keep that symmetry."]}, "run_times": {"this_property": ["HSE06 single point with band energies, 2 runs (24 atoms, 3×3×3 k-mesh, bands at 5 k-points, spin-polarised): 66 to 68 s each on 16 vCPUs (AMD EPYC).", "PBEsol+U single point, 2 runs (24 atoms, 16 k-points, spin-polarised): 10 to 14 s each on 4 vCPUs (AMD EPYC).", "PBEsol+U search for the lowest filling of the orbitals (24 atoms, 16 k-points, spin-polarised, light settings): 76 s on 4 vCPUs (AMD EPYC).", "Together these used 42 vCPU-minutes."]}}